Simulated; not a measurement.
{"formula": "YFe5", "space_group": "P6/mmm", "property": "orbital make-up of the electronic states", "method": {"name": "r²SCAN, with Löwdin's projections of the states", "program": "our DFT code", "known_error": "In our tests on 61 crystals, our DFT code and VASP agreed within 0.05 eV on a centre and 1 point on a share nine times in ten, but another choice of orbitals often changes a share by 10 to 60% of itself, and typically moves a centre by 0.1 eV, or by 0.3 for an early metal's d and 0.7 for a metal's p."}, "notes": ["Our DFT code projects the states on free atoms' orbitals, made orthogonal by Löwdin's method, and our own script averages over energy, so counts and shares are approximate.", "A shell's centre is the mean energy of the middle 80% of its filled states, over all its element's atoms, and its marks are the means around their 10% and 90% points. Its count includes its share of the bonds, so a formally empty shell has one too.", "Energies are from the Fermi level, and states are counted down to −12 eV, or −17 for Y 4d. A shell may have gaps between its marks, so its centre is a mean and needn't be a level. Weight in a distant band can pull a mark far out, and the centre too.", "Densities of states are of both spins, and are converged to about 5%, except beside narrow peaks and in dips. Those at the Fermi level are averaged over about 0.1 eV, so beside a steep edge they take in its tail.", "The rest of the states lies in shells that aren't named, such as most elements' outer s, or in no orbital, as between the atoms. Most metals' empty p shells aren't projected on, so their neighbours' counts and shares take in part of that weight.", "The d shell of Y is wide enough to take in part of the neighbours' states, so its weight in the filled states and at the Fermi level can be too high.", "The remaining notes are on the crystal's structure and ground state.", "r²SCAN puts the magnetic metals Cr, Fe and Co too low in energy beside many of their compounds, so one that has been made can seem unstable, most of all where that element is among its competing phases.", "r²SCAN can give a metal moments that are too large, or that the real one lacks, and can choose the wrong order."], "values": {"filled_shells": {"Y 4d": {"electrons_per_atom": 2.3, "centre_eV": -2.21, "lower_mark_eV": -4.6, "upper_mark_eV": -0.4}, "Fe 3d": {"electrons_per_atom": 6.7, "centre_eV": -2.41, "lower_mark_eV": -4.2, "upper_mark_eV": -0.7}}, "states_at_the_fermi_level_per_eV_per_atom": 0.81, "mean_states_per_eV_per_atom_in_ranges_from_the_fermi_level": {"−1.5 to 0 eV": 1.31, "−0.3 to 0 eV": 0.96, "0 to 0.3 eV": 0.63, "0 to 1.5 eV": 0.66}, "shares_at_the_fermi_level_percent": {"Fe 3d": 73, "Y 4d": 11, "the rest": 16}, "states_at_the_fermi_level_per_eV_per_atom_of_its_element": {"Y 4d": 0.53, "Fe 3d": 0.7}}, "structure": {"cell": {"a": 5.145, "c": 3.923}, "sites": [["Y", "1a", 0, 0, 0], ["Fe", "2c", "1/3", "2/3", 0], ["Fe", "3g", 0.5, 0, 0.5]], "relaxed_in": "r²SCAN", "starting_structure": "a calculated one from the Materials Project"}, "ground_state": {"method": "r²SCAN", "program": "our DFT code", "energy_above_hull_meV_per_atom": 21, "magnetic_order": "ferromagnetic"}, "notes_on_the_results": {"notes": ["Within 1.5 eV of the Fermi level the density of states, per eV and atom and averaged over about 0.1 eV, is highest (1.90) at −1.15 eV. Within 1.5 eV of the Fermi level it is lowest (0.49) at +0.60 eV."]}, "run_times": {"this_property": ["Our DFT code, r²SCAN single point with density of states (6 atoms, 576 k-points, 3,825-point k-mesh for the density of states, spin-polarised): 19 s on 16 vCPUs (AMD EPYC)."]}}